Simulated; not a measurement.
{"formula": "SnSe", "space_group": "Pnma", "property": "point defect", "of": {"defect": "N on Se's site"}, "method": {"name": "r²SCAN+rVV10 supercell at one k-point, searched from several starting structures in PBEsol, corrected for its size, and set against HSE06's band edges, with the energies of the states that are stable or nearly so from a larger supercell of 96 atoms", "program": "VASP 6.6.1, with our DFT code for the band edges and the permittivity, and pydefect 0.10.1 for the correction", "known_error": "Twenty-four acceptors' levels were 0.26 eV from measured ones on average, and mostly too deep; formation energies were 0.5 eV off for Schottky and Frenkel pairs, nearly all in halides, and a like calculation of neutral oxygen vacancies was 0.8 eV off; those tests had no larger supercell, with which 21 acceptors' error fell from 0.22 to 0.16 eV."}, "notes": ["Charges from +1 to −1 were calculated, in a supercell of 48 atoms whose images lie 10.0 Å apart. There, at one mean-value k-point, away from Γ, VASP relaxed 20 defect structures with PBEsol, and then, with r²SCAN+rVV10, the best at each charge that the defect held. A relaxation stops, often at its first step in the second functional, once it is predicted to gain under 4 meV more in the first or 8 meV in the second, and that gain is counted. One that runs out of steps may have up to 50 meV left. The size correction (after Kumagai and Oba) uses a static permittivity of 26 to 37 by axis.", "N₂ is taken as no richer than at 1000 K and 1 bar, and all else is at 0 K.", "Only the nearest neighbours are listed, so longer bonds may be left out."], "caution": "The crystal's structure or ground state is in some doubt; see the notes after the results.", "structure": {"cell": {"a": 11.528, "b": 4.121, "c": 4.577}, "sites": [["Sn", "4c", 0.1179, 0.25, 0.1162], ["Se", "4c", 0.3536, 0.25, 0.0145]], "relaxed_in": "r²SCAN+rVV10", "starting_structure": "a calculated one from the Materials Project"}, "values": {"host_band_gap_eV": 1.04, "stable_charges": [0, -1], "transition_levels": [{"charges": "0/-1", "above_valence_band_eV": 0.01, "below_conduction_band_eV": 1.04, "kind": "shallow acceptor"}], "formation_energy_with_fermi_level_at_valence_band_top_eV": {"+1": 3.09, "0": 2.73, "-1": 2.73}, "formation_energy_with_fermi_level_in_mid_gap_eV": 2.21, "growth_for_these_energies": {"favours_the_defect": "most", "chemical_potentials_from_elements_at_0_K_eV": {"N": -1.03, "Se": -0.96}, "in_equilibrium_with": ["N₂ gas at 1000 K and 1 bar", "elemental Sn"]}}, "ground_state": {"method": "r²SCAN+rVV10", "program": "our DFT code", "energy_above_hull_meV_per_atom": 0, "magnetic_order": "none"}, "notes_on_the_results": {"notes": ["Aligned by the mean electrostatic potential, HSE06's valence-band top lies 0.12 eV below r²SCAN+rVV10's, and its conduction-band bottom 0.06 eV above r²SCAN+rVV10's, whose gap is 0.87 eV with the supercell's settings. These values leave out spin–orbit coupling, which narrows the ground state's gap by 0.03 eV. Unless it is said below, a deep level stays put while those edges move, so its depth changes by that edge's shift.", "With r²SCAN+rVV10, VASP also relaxed the states that are stable or nearly so in a larger supercell, of 96 atoms whose images lie 14.7 Å apart, and corrected them likewise. That changed their energies by +0.09 eV at −1. The results include those changes, while the structures and any other state's energy are the first cell's. Counting from the valence-band top, the first cell alone gave (0/−1) shallow, under 0.01 eV from the valence-band top by a hydrogen-like model.", "The level (0/−1) is shallow: no deeper state of its hole was found by a search that began in PBEsol, and a hydrogen-like model with a calculated band mass of 0.38 free-electron masses binds it by under 0.01 eV. No positive state was found to be stable in the gap (though the crossing (+1/−1) lies only 0.18 eV inside the valence band).", "At a charge of −1, it has 3 Sn at 2.13 Å, where Se had 3 Sn at 2.77 Å, and lies 0.5 Å off the site.", "At a charge of +1 it or the atoms near it can rearrange, but the best such structure that was found misses being stable by 0.37 eV where it comes nearest: it has 1 Se at 1.96 Å and 3 Sn at 2.22 to 2.36 Å, where Se had 3 Sn at 2.77 Å, and lies 1.8 Å off the site, and one Sn atom has moved 1.1 Å towards the defect's site.", "The remaining notes are on the crystal's structure and ground state.", "At its size, the gap in r²SCAN+rVV10 is typically 20 to 40% too narrow, by our tests, and can be under half the real one."]}, "run_times": {"this_property": ["Our DFT code, r²SCAN single point, 2 runs (8 atoms): 13 s (192 k-points) and 19 s (48 k-points) on 4 vCPUs.", "Our DFT code, r²SCAN single point with band energies, 4 runs (8 atoms): from 7 s (96 k-points, bands at 4 k-points) to 11 s (48 k-points, bands at 50 k-points) on 4 vCPUs, summing to 35 s.", "Our DFT code, HSE06 single point with band energies (8 atoms, 72 k-points, bands at 7 k-points): 93 s on 16 vCPUs (AMD EPYC).", "Our DFT code, r²SCAN DFPT Γ-point phonons, permittivity and Born charges with their ground state (8 atoms, 100 k-points, 440-point k-mesh for the density and further k-points of its own for the field's response): 1.7 min on 16 vCPUs (AMD EPYC).", "pydefect, finite-size charge corrections, 19 runs: 2 to 4 s each on 4 vCPUs, summing to 41 s.", "Its runs, timed or not, include those on the perfect crystal, and any on an element, but not those behind its hull of competing phases."]}}